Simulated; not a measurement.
{"material": "amorphous As₁₇Ge₁₅Sb₅Te₆₃", "nominal_atomic_percent": {"As": 17.0, "Ge": 15.0, "Sb": 5.0, "Te": 63.0}, "how_its_cells_were_made": "A learned potential (a NEP) cooled 6 melts of about 100 atoms (starting temperature 1200 K) at 0.7 K/ps, under 0.3 GPa, and another, PET-MAD, annealed them. VASP, in r²SCAN+rVV10 without spin, then relaxed each glass's atoms and volume at 0 K. The melts were cooled under a load, which was chosen to bring six trial glasses near their measured densities. So fast a quench leaves more disorder than a real glass has, and the composition may really crystallise or unmix.", "cell": "Number 3 of 6. One cell's values scatter about the glass's.", "atoms_in_the_cell": {"As": 17, "Ge": 15, "Sb": 5, "Te": 63}, "structure": {"method": "A learned potential's quench, last relaxed in r²SCAN+rVV10 by our DFT code.", "cubic_cell_side_angstrom": 14.975, "positions_angstrom": {"As": [[13.78, 14.8, 8.5], [9.6, 14.34, 4.85], [1.44, 6.0, 5.08], [13.6, 3.88, 13.9], [6.75, 2.3, 4.28], [12.95, 1.16, 14.93], [7.68, 3.74, 13.99], [14.36, 12.88, 7.05], [6.8, 6.75, 2.0], [12.07, 13.48, 9.73], [5.0, 8.36, 13.98], [7.67, 0.64, 5.85], [5.81, 4.07, 12.36], [10.05, 9.25, 14.82], [6.04, 2.81, 0.66], [6.59, 8.86, 8.64], [12.33, 1.35, 7.13]], "Ge": [[13.26, 0.75, 12.46], [4.06, 13.77, 5.95], [13.98, 2.89, 6.08], [5.79, 1.68, 8.28], [0.56, 8.17, 12.23], [4.53, 10.05, 5.4], [3.05, 13.16, 3.65], [10.68, 9.67, 3.66], [5.19, 4.93, 1.63], [12.06, 12.07, 6.51], [5.46, 13.5, 8.23], [6.24, 0.14, 11.75], [4.44, 7.69, 11.63], [3.76, 0.21, 11.25], [8.14, 5.96, 0.06]], "Sb": [[1.2, 2.88, 2.21], [1.87, 1.35, 7.97], [1.33, 8.85, 8.31], [14.54, 9.33, 4.59], [7.02, 10.9, 12.26]], "Te": [[11.92, 9.61, 7.39], [2.07, 14.95, 13.22], [10.39, 4.05, 11.94], [8.65, 9.8, 2.03], [0.41, 1.35, 4.51], [11.84, 5.89, 13.42], [9.64, 11.48, 13.43], [3.92, 1.47, 5.99], [14.25, 3.0, 11.53], [13.65, 7.91, 10.5], [7.33, 13.11, 10.42], [8.9, 2.98, 2.88], [11.8, 12.04, 3.91], [12.44, 13.61, 0.57], [12.63, 4.68, 4.85], [5.5, 12.5, 14.29], [9.44, 2.96, 7.49], [7.28, 14.64, 14.06], [4.67, 11.11, 2.99], [0.52, 12.36, 3.43], [4.07, 5.89, 14.44], [3.42, 6.37, 6.91], [9.35, 14.93, 2.27], [6.25, 0.33, 2.3], [2.25, 10.74, 6.4], [12.62, 8.13, 2.84], [14.87, 13.74, 11.91], [3.34, 0.09, 1.92], [3.09, 13.36, 9.5], [6.43, 13.55, 4.66], [7.31, 2.33, 10.77], [10.53, 1.95, 14.43], [3.04, 10.06, 14.51], [10.53, 5.81, 1.14], [4.51, 9.78, 10.08], [1.83, 10.47, 12.07], [11.68, 9.71, 11.74], [0.12, 12.85, 0.69], [14.52, 7.24, 6.63], [13.34, 10.52, 13.84], [8.58, 5.79, 3.67], [1.74, 7.96, 3.38], [6.4, 11.04, 7.07], [3.87, 2.41, 14.23], [6.4, 6.21, 10.77], [10.98, 5.23, 7.8], [8.66, 9.8, 9.83], [9.98, 6.26, 10.15], [14.45, 8.05, 14.63], [14.16, 4.85, 2.33], [0.68, 3.93, 7.82], [5.25, 7.54, 5.27], [10.22, 13.41, 7.84], [3.42, 4.3, 3.46], [6.83, 3.95, 7.14], [14.44, 11.0, 8.99], [0.76, 5.08, 14.69], [2.2, 6.33, 11.33], [3.59, 2.56, 9.9], [8.44, 7.82, 13.25], [9.62, 8.99, 5.91], [11.9, 0.6, 4.67], [10.92, 0.17, 11.42]]}}, "density": {"method": "The volume that VASP's r²SCAN+rVV10 gave after the learned potential's quench.", "known_error": "It was about 4% under the measured density in 32 chalcogenide glasses and films.", "g_per_cm3": 5.44}, "thermal_conductivity": {"method": "Calculated by the harmonic theory of Allen and Feldman, in r²SCAN+rVV10 without spin, by our plane-wave PAW DFT code. That relaxed the cell's atoms again at its volume, to 0.003 eV/Å, and found its force constants by perturbation theory, at 300 eV and Γ. They were interpolated to 4×4×4 wavevectors, with the long-ranged forces of the Born charges. A mode's diffusivity sums its couplings to the others by the heat flux, and we gave that sum's delta function a Gaussian's standard deviation of 0.29 meV, which is four spacings of the lower half of the modes. The modes have Bose–Einstein statistics, and the structure is frozen at every temperature. Anharmonicity, the long free paths of sound waves, any electrons' heat and a film's interfaces are left out.", "known_error": "It usually reads low, and it failed its check on changes. For about 35 chalcogenide glasses and films at room temperature, it gave a median of about 0.75 of the measured value, and 0.6 to 1.15 for eight in ten. Most bulk selenides read about 0.7, as did Ge₂Sb₂Te₅, the best-measured film, while one laboratory's films and two Te-rich glasses mostly read high. It followed the changes among bulk Ge–Ga–Se glasses, but among like tellurides it did worse than assuming none. Other temperatures are unchecked, and many such glasses soften or crystallise below 600 K.", "at_300_k_w_per_m_k": 0.129, "along_x_y_and_z_at_300_k_w_per_m_k": [0.133, 0.126, 0.128], "by_temperature_w_per_m_k": {"100 K": 0.122, "150 K": 0.126, "200 K": 0.128, "250 K": 0.129, "300 K": 0.129, "400 K": 0.129, "500 K": 0.13, "600 K": 0.13}}, "dielectric_response": {"method": "Perturbation theory in r²SCAN+rVV10 by our DFT code, on one shifted k-point, with the ions' part from the harmonic modes at Γ. One soft mode can dominate that part in a cell.", "known_error": "These weren't checked against measurements, and defect levels in a quenched cell's gap can inflate them. In 99 chalcogenide cells the electronic constant was a median 6% above that of a method in VASP, and the static one 9%. In this cell, the program warned that the k-points may be too few for this response.", "electronic_dielectric_constant": 17.6, "static_dielectric_constant": 33.9, "mean_born_charges_e": {"As": 0.82, "Ge": 1.93, "Sb": 3.42, "Te": -0.95}}, "run_times": ["r²SCAN+rVV10 relaxation, perturbation theory with a field and Allen–Feldman sums in our DFT code (100 atoms): 2,872 s on 16 vCPUs (AMD EPYC)."]}